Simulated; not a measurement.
{"formula": "SrY2Ag2Al7", "space_group": "R-3m", "property": "orbital make-up of the electronic states", "method": {"name": "r²SCAN, with Löwdin's projections of the states", "program": "our DFT code", "known_error": "In our tests on 61 crystals, our DFT code and VASP agreed within 0.05 eV on a centre and 1 point on a share nine times in ten, but another choice of orbitals often changes a share by 10 to 60% of itself, and typically moves a centre by 0.1 eV, or by 0.3 for an early metal's d and 0.7 for a metal's p."}, "notes": ["Our DFT code projects the states on free atoms' orbitals, made orthogonal by Löwdin's method, and our own script averages over energy, so counts and shares are approximate.", "A shell's centre is the mean energy of the middle 80% of its filled states, over all its element's atoms, and its marks are the means around their 10% and 90% points. Its count includes its share of the bonds, so a formally empty shell has one too.", "Energies are from the Fermi level, and states are counted down to −12 eV, or −17 for Y 4d and Al 3p. A shell may have gaps between its marks, so its centre is a mean and needn't be a level. Weight in a distant band can pull a mark far out, and the centre too.", "Densities of states are of both spins, and are converged to about 5%, except beside narrow peaks and in dips. Those at the Fermi level are averaged over about 0.1 eV, so beside a steep edge they take in its tail.", "The rest of the states lies in shells that aren't named, such as most elements' outer s, or in no orbital, as between the atoms. Most metals' empty p shells aren't projected on, so their neighbours' counts and shares take in part of that weight.", "The empty d shell of Sr is projected on for the shares, and not for the counts.", "The d shells of Sr and Y are wide enough to take in part of the neighbours' states, so their weight in the filled states and at the Fermi level can be too high."], "values": {"filled_shells": {"Y 4d": {"electrons_per_atom": 2.2, "centre_eV": -1.79, "lower_mark_eV": -5.3, "upper_mark_eV": -0.2}, "Ag 4d": {"electrons_per_atom": 9.8, "centre_eV": -5.61, "lower_mark_eV": -6.4, "upper_mark_eV": -4.6}, "Al 3p": {"electrons_per_atom": 2.4, "centre_eV": -3.03, "lower_mark_eV": -7.0, "upper_mark_eV": -0.6}}, "states_at_the_fermi_level_per_eV_per_atom": 0.41, "mean_states_per_eV_per_atom_in_ranges_from_the_fermi_level": {"−1.5 to 0 eV": 0.47, "−0.3 to 0 eV": 0.44, "0 to 0.3 eV": 0.32, "0 to 1.5 eV": 0.31}, "shares_at_the_fermi_level_percent": {"Al 3p": 39, "Y 4d": 38, "Sr 4d": 9, "Ag 4d": 2, "the rest": 12}, "states_at_the_fermi_level_per_eV_per_atom_of_its_element": {"Sr 4d": 0.43, "Y 4d": 0.94, "Ag 4d": 0.045, "Al 3p": 0.27}}, "structure": {"cell": {"a": 5.612, "c": 26.52}, "sites": [["Sr", "3a", 0, 0, 0], ["Y", "6c", 0, 0, 0.143], ["Ag", "6c", 0, 0, 0.3358], ["Al", "3b", 0, 0, 0.5], ["Al", "18h", 0.1626, 0.8374, 0.2491]], "relaxed_in": "r²SCAN", "starting_structure": "a calculated one from the Open Quantum Materials Database"}, "ground_state": {"method": "r²SCAN", "program": "our DFT code", "energy_above_hull_meV_per_atom": 0, "magnetic_order": "none"}, "notes_on_the_results": {"notes": ["Within 1.5 eV of the Fermi level the density of states, per eV and atom and averaged over about 0.1 eV, is highest (0.53) at −1.45 eV. It stays above half of that from −2.83 to +0.23 eV, which reaches beyond those 1.5 eV. Within 1.5 eV of the Fermi level it is lowest (0.23) at +0.35 eV."]}, "run_times": {"this_property": ["Our DFT code, r²SCAN single point with density of states, 2 runs (12 atoms, 8×8×8 k-mesh, 14×14×14 k-mesh for the density of states): 28 to 29 s each on 16 vCPUs (AMD EPYC).", "Of these, the runs added for the analysis of the shells (methods run: r²SCAN) used 7.5 vCPU-minutes.", "Of these, the runs added for the analysis of the Fermi level (methods run: r²SCAN) used 7.7 vCPU-minutes.", "A calculation may also rest on runs that weren't added for it."]}}